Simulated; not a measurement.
{"formula": "TaI2Cl3", "space_group": "P-1", "property": "doping limits", "method": {"name": "r²SCAN+rVV10 supercells of the charged native defects, at one k-point, corrected for their size, and set against HSE06's band edges", "program": "VASP 6.6.1, with our DFT code for the band edges and the permittivity, and pydefect 0.10.1 for the correction", "known_error": "Where two crystals' limits differed by 0.75 eV or more, the one with the lower value had reached the higher measured carrier density in 26 of 26 p-type pairs, mostly against three oxides, and 36 of 47 n-type ones, and in wide gaps the limits can be too hopeful by 0.7 eV or more."}, "notes": ["The limits are from vacancies of Ta, I and Cl; interstitial Ta, I and Cl; the antisites Cl on Ta, I on Ta, Ta on Cl and Ta on I. Net charges are in brackets, with any spin. With its electrons paired, each is taken at its usual charges, or, if it has none, at growing charges of both signs, up to one that is too great for it, and beyond 4 only as far as its ions' full charges lead. Unpaired electrons are tried where one of those states has a level for them. A listed state needn't be the defect's stable one anywhere in the gap, and at a high charge may include carriers that the host traps beside it. The supercell has 48 atoms, and its images lie 12.0 Å apart. There, at one mean-value k-point, away from Γ, VASP relaxed 102 defect structures with PBEsol, and then, with r²SCAN+rVV10, each defect's best at each charge that it held. A relaxation stops, often at its first step in the second functional, once it is predicted to gain under 4 meV more in the first or 8 meV in the second, and that gain is counted. One that runs out of steps may have up to 50 meV left. The size correction (after Kumagai and Oba) uses a static permittivity of 4.9 to 8.1 by axis.", "The remaining notes are on the crystal's structure and ground state.", "With spin–orbit coupling a gap in r²SCAN+rVV10 is usually too narrow, so it needn't be nearer the real one than the gap without."], "caution": "Some of these results are doubtful; see the notes after them.", "structure": {"cell": {"a": 6.223, "b": 6.971, "c": 10.429, "alpha": 109.41, "beta": 91.84, "gamma": 112.48}, "sites": [["Ta", "2i", 0.1092, 0.2384, 0.2195], ["I", "2i", 0.2911, 0.1741, 0.9622], ["I", "2i", 0.4962, 0.6072, 0.3456], ["Cl", "2i", 0.0983, 0.783, 0.6057], ["Cl", "2i", 0.0779, 0.5803, 0.8567], ["Cl", "2i", 0.2706, 0.0045, 0.2522]], "relaxed_in": "r²SCAN+rVV10", "starting_structure": "a calculated one from the Open Quantum Materials Database"}, "values": {"host_band_gap_eV": 2.44, "p_type_limit_above_valence_band_eV": 0.32, "n_type_limit_below_conduction_band_eV": -1.12, "growth_for_these_limits": "the best for each doping", "are_only_lower_bounds": true}, "ground_state": {"method": "r²SCAN+rVV10", "program": "our DFT code", "energy_above_hull_meV_per_atom": 15, "magnetic_order": "none"}, "notes_on_the_results": {"notes": ["A limit is the Fermi level at which the first of these native defects costs nothing, and says nothing of whether a dopant dissolves or is shallow. The growth may be as rich in Cl and I as the element is at 0 K, and isn't limited by the hot gas.", "Aligned by the mean electrostatic potential, HSE06's valence-band top lies 0.35 eV below r²SCAN+rVV10's, and its conduction-band bottom 0.25 eV above r²SCAN+rVV10's, whose gap is 1.85 eV with the supercell's settings. These values leave out spin–orbit coupling, which narrows the ground state's gap by 0.23 eV. HSE06 can make a gap this wide too narrow, and both limits too hopeful. In our tests the limits were up to 0.7 eV too hopeful in main-group oxides and nitrides, and the gaps fell shortest in salts, while those of titanates and a tantalate were about right. The chemical potentials are bounded by the crystal's competing phases, calculated in our DFT code with r²SCAN+rVV10 at 0 K. Any lower form of its own formula is ignored. These energies put the crystal 15 meV per atom above its competing phases of other formulas, which is within the functional's error, so it is taken as level with them, which narrows the chemical potentials' range or fixes them.", "p-type limit: 0.32 eV, counted from the valence-band top into the gap. With the Fermi level there, the Cl vacancy (+) costs nothing. This is with chemical potentials, counted from the elements at 0 K, of −3.17 eV for Ta, 0.00 eV for I and −1.35 eV for Cl, in equilibrium with elemental I, solid TaCl₅ from the Materials Project and solid TaI₅ from the Materials Project.", "In that growth, with the Fermi level at the valence-band top, the formation energies, in the order in which the donors would pin it, are −0.32 eV for the Cl vacancy (+), −0.06 eV for the I vacancy (+), 0.51 eV for interstitial Ta (4+, spin 1/2), 0.74 eV for interstitial Ta (5+), 0.92 eV for interstitial Cl (+) and 4.25 eV for Ta on I (2+). Where a defect costs more at a greater charge, by these energies it never takes that charge with the Fermi level in the gap. For interstitial I (+), Cl on Ta (2+), Cl on Ta (4+), I on Ta (2+), I on Ta (4+), Ta on Cl (2+), Ta on Cl (4+), Ta on Cl (6+), a lower form of Ta on I (2+), Ta on I (4+), Ta on I (6+), Ta on I (3+) and Ta on I (+) there is only a rough estimate from PBEsol, by which each would pin the Fermi level later. Around the Cl vacancy (+), its nearest Ta (at first 2.32 Å away) moves about 0.4 Å outwards.", "n-type limit: −1.12 eV, counted from the conduction-band bottom into the gap, and so inside the band. Only with the Fermi level there would the Cl vacancy (−) and I on Ta (4−) cost nothing. This is with chemical potentials, counted from the elements at 0 K, of −3.08 eV for Ta, −0.02 eV for I and −1.37 eV for Cl, in equilibrium with solid TaCl₅ from the Materials Project and solid TaI₅ from the Materials Project.", "In that growth, with the Fermi level at the conduction-band bottom, the formation energies, in the order in which the acceptors would pin it, are 1.12 eV for the Cl vacancy (−), 4.47 eV for I on Ta (4−), 2.32 eV for I on Ta (2−), 1.18 eV for the I vacancy (−), 6.39 eV for the Ta vacancy (5−), 1.37 eV for interstitial I (−), 1.42 eV for interstitial Cl (−), 5.14 eV for Cl on Ta (2−), 3.09 eV for I on Ta (−, spin 1/2) and 5.89 eV for Cl on Ta (−, spin 1/2). Where a defect costs more at a greater charge, by these energies it never takes that charge with the Fermi level in the gap. For Cl on Ta (4−) and Ta on I (2−) there is only a rough estimate from PBEsol, by which each would pin the Fermi level later. Around the Cl vacancy (−), its nearest Ta (at first 2.28 Å away) moves about 0.65 Å outwards.", "Interstitial Ta (6+) is left out, since it doesn't hold that charge here, and takes electrons from the valence band or from distant atoms. The Cl vacancy (2−), the Ta vacancy (4−), Cl on Ta (6−), Cl on Ta (5−), I on Ta (6−), I on Ta (3−), I on Ta (5−), Ta on Cl (2−), Ta on Cl (−), Ta on I (4−) and Ta on I (3−) are left out, since each doesn't hold that charge here, and gives electrons to the conduction band or to distant atoms. Whether a defect holds a charge was tested only in PBEsol or r²SCAN, so a state that is left out might be held with the Fermi level between r²SCAN's band edge and HSE06's. Both limits lie beyond r²SCAN's own band edges, so such a state could pin the Fermi level sooner. Far inside a band, a charge state that wasn't calculated can form first. So may one that the defect doesn't hold at the band's edge. Such a limit can therefore be too hopeful, by up to about 1 eV.", "A self-trapped hole in the perfect crystal, which isn't counted here, costs nothing with the Fermi level 0.36 eV above the valence-band top, so by this method it pins the Fermi level there first.", "A separate study of I on Cl found a state at a charge of −1 that isn't counted here. In the same growth it would put the n-type limit at −0.03 eV, so the one that is given may be too hopeful.", "The remaining notes are on the crystal's structure and ground state.", "The crystal's relaxation moved far from the starting structure.", "In our tests on crystals of molecules, so narrow a gap in r²SCAN+rVV10 was typically 25 to 40% narrower than HSE06's."]}, "run_times": {"this_property": ["Our DFT code, r²SCAN single point (12 atoms, 24 k-points): 11 s on 4 vCPUs (Intel Xeon).", "Our DFT code, r²SCAN single point (12 atoms, 120 k-points): 15 s on 16 vCPUs (Intel Xeon).", "Our DFT code, r²SCAN single point with band energies, 2 runs (12 atoms, 24 k-points): 10 s (bands at 38 k-points) and 11 s (bands at 77 k-points) on 16 vCPUs (Intel Xeon).", "Our DFT code, r²SCAN single point with band energies, 2 runs (12 atoms): 17 s (24 k-points, bands at 15 k-points) and 36 s (60 k-points, bands at 4 k-points) on 4 vCPUs (Intel Xeon).", "Our DFT code, HSE06 single point with band energies (12 atoms, 24 k-points, bands at 3 k-points): 4.4 min on 16 vCPUs (Intel Xeon).", "Our DFT code, r²SCAN DFPT Γ-point phonons, permittivity and Born charges with their ground state (12 atoms, 48 k-points, further k-points of its own for the field's response): 78 s on 16 vCPUs (Intel Xeon).", "pydefect, finite-size charge corrections, 118 runs: 1 to 3 s each on 4 vCPUs, summing to 4.2 min.", "Its runs, timed or not, include those on the perfect crystal, and any on an element, but not those behind its hull of competing phases."]}}